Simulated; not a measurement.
{"formula": "RbKMnS3", "space_group": "P-1", "property": "band gap", "method": {"name": "HSE06, without phonons or spin–orbit coupling", "program": "dft", "known_error": "In our tests on 44 magnetic insulators of 3d metals, HSE06 missed the measured gap, mostly an edge of absorption, by 0.7 eV on average, and was usually too wide."}, "notes": ["Whether the gap is direct is judged in the zone of the magnetic cell, which is twice as large as the crystal's primitive cell and folds its bands.", "HSE06 can hold up moments and open a false gap in a compound that is really a metal, as many with one d electron or a mixed valence are.", "The remaining notes are on the crystal's structure and ground state.", "The crystal's structure is within 0.1 Å of space group C2/m.", "r²SCAN+rVV10 can choose the wrong magnetic order, or give one to a crystal that really has none."], "values": {"band_gap_eV": 1.16, "gap_type": "indirect", "least_direct_gap_eV": 1.24}, "structure": {"cell": {"a": 6.641, "b": 7.128, "c": 8.658, "alpha": 70.99, "beta": 67.54, "gamma": 62.39}, "sites": [["Rb", "2i", 0.1905, 0.4376, 0.1794], ["K", "2i", 0.4133, 0.8071, 0.3648], ["Mn", "2i", 0.1131, 0.949, 0.8254], ["S", "2i", 0.1235, 0.1655, 0.5896], ["S", "2i", 0.2437, 0.0012, -0.0002], ["S", "2i", 0.3042, 0.6376, 0.7571]], "relaxed_in": "r²SCAN+rVV10", "starting_structure": "a calculated one from the Open Quantum Materials Database"}, "ground_state": {"method": "r²SCAN+rVV10", "program": "dft", "energy_above_hull_meV_per_atom": 75, "band_gap_eV": 0.36, "magnetic_order": "antiferromagnetic"}, "run_times": {"this_property": ["HSE06 single point with band energies (24 atoms, 18 k-points, bands at 6 k-points, spin-polarised): 1.8 min on 32 vCPUs (Intel Xeon)."]}}